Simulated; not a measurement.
{"formula": "Sc2PdPtGa4", "space_group": "Amm2", "property": "Bader charges", "method": {"name": "r²SCAN, with Bader's analysis of the density", "program": "our DFT code", "known_error": "In our tests on over 100 crystals, our DFT code's and VASP's mean charges of an element differed by 0.01 e in the median, and by about 0.3 e at most, in perchlorates, where our DFT code's match a calculation with all the electrons."}, "notes": ["Sites are numbered by element in the order of the structure's list, and are given only where an element's atoms differ by 0.05 e or more.", "A Bader charge is not an oxidation state: in a salt it's usually smaller, and in an alloy it also counts how the atoms share the space.", "Our own script averages the atoms' charges, and gives any maximum of the density on a bond between two like atoms of a non-metal or metalloid to those atoms.", "Electrons between the atoms, as in an electride, count as an atom's unless the density has a maximum there.", "The values leave out spin–orbit coupling."], "structure": {"cell": {"a": 6.49, "b": 4.237, "c": 9.78}, "sites": [["Sc", "2a", 0, 0, 0], ["Sc", "2b", 0.5, 0, 0.1677], ["Pd", "2a", 0, 0, 0.2858], ["Pt", "2b", 0.5, 0, 0.8811], ["Ga", "4c", 0.1995, 0, 0.7113], ["Ga", "4c", 0.2979, 0, 0.4553]], "relaxed_in": "r²SCAN", "starting_structure": "a calculated one from the Open Quantum Materials Database"}, "values": {"mean_charges_e": {"Sc": 1.6, "Pd": -1.27, "Pt": -1.71, "Ga": -0.05}, "charges_of_unlike_sites_e": {"Ga1": -0.1, "Ga2": -0.01}, "mean_basin_volumes_Å3": {"Sc": 11.5, "Pd": 21.2, "Pt": 24.3, "Ga": 16.5}}, "ground_state": {"method": "r²SCAN", "program": "our DFT code", "energy_above_hull_meV_per_atom": 1, "magnetic_order": "none"}, "run_times": {"this_property": ["Our DFT code, r²SCAN single point with Bader charges (8 atoms, 648 k-points): 50 s on 4 vCPUs (AMD EPYC)."]}}